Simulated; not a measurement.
{"formula": "NiCo(PO4)2", "space_group": "P2_1/m", "property": "altermagnetism and spin splitting", "method": {"name": "r²SCAN+U (U = 2.4 eV on Ni and 2.3 eV on Co)", "program": "dft", "known_error": "Its classing of a given order agreed with a second analysis for all 137 antiferromagnets in our tests, so it is as sure as the calculated order and structure."}, "notes": ["These values belong to the calculated collinear order, which may well not be the real one, and another order would have others.", "The remaining notes are on the crystal's structure and ground state.", "In our tests on oxides, the gap in r²SCAN with a U missed measured ones by 0.5 eV on average, and was about as often too wide as too narrow.", "r²SCAN+U can choose the wrong magnetic order, or give one to a crystal that really has none."], "caution": "The crystal's structure or ground state is in some doubt; see the notes after the results.", "structure": {"cell": {"a": 4.686, "b": 5.701, "c": 9.683, "beta": 91.11}, "sites": [["Ni", "2e", 0.0668, 0.25, 0.2204], ["Co", "2e", 0.4326, 0.25, 0.7243], ["P", "2e", 0.6062, 0.25, 0.4041], ["P", "2e", 0.8932, 0.25, 0.911], ["O", "2e", 0.2115, 0.25, 0.8915], ["O", "2e", 0.2821, 0.25, 0.3836], ["O", "2e", 0.6666, 0.25, 0.558], ["O", "2e", 0.8249, 0.25, 0.0648], ["O", "4f", 0.2466, 0.5395, 0.6699], ["O", "4f", 0.2628, 0.542, 0.1642]], "relaxed_in": "r²SCAN+U (U = 2.4 eV on Ni and 2.3 eV on Co)", "starting_structure": "a calculated one from the Alexandria database"}, "values": {"is_altermagnet": false, "largest_spin_moment_within_a_sphere_μB": 3.02}, "ground_state": {"method": "r²SCAN+U", "program": "dft", "energy_above_hull_meV_per_atom": 103, "magnetic_order": "antiferromagnetic", "kind_of_order_is_decided_in_this_method": false}, "notes_on_the_results": {"notes": ["In the calculated order, spins are opposed in half of the Co–Ni pairs at 3.73 Å and in all of the Co–Co pairs at 4.69 Å. The real crystal's pattern can be another.", "It isn't an altermagnet, since a translation takes one spin's atoms to the other's, which makes the two spins' bands the same at every k-point. None of the orders that were searched is one.", "The remaining notes are on the crystal's structure and ground state.", "Against the structure on which the magnetic orders were first compared, the lowest one's relaxation strains the crystal by up to 1.8% and shifts atoms by up to 0.10 Å."]}}